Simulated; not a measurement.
{"step": "C2H2* → CHC* + H*", "face": "Mo(111)", "about": "Part of a network of reactions for the thermal atomic layer deposition of Mo on itself. The slab was cut from the crystal at rev-vdW-DF2's lattice (a = 3.149 Å), and is 9.7 Å thick, with its lowest 50% of atoms held. In rev-vdW-DF2 its surface energy is 8% above that of the lowest face that was tried, (110). In rev-vdW-DF2's tests of this slab with Cl, CO and an adatom, a finer k-mesh than the energies' moved an energy of adsorption by up to 0.03 eV (1.5%), a wider cell (where the site was the same) by 0.010 eV (0.6%), and more held layers by 0.06 eV (3.7%), where the percentages are of those energies' mean size.", "method": "Plane-wave PAW DFT in our DFT code. rev-vdW-DF2 made the structures and vibrations, from starts that learned potentials proposed, and r²SCAN+rVV10, optB88-vdW and RPBE are single points on those structures. optB88-vdW is close kin to rev-vdW-DF2, so their agreement shows little, and RPBE has no dispersion, so it binds large fragments too weakly. A star marks what is adsorbed. Each fragment is alone in its cell on a clean face, where a film that grows is crowded and rough. Energies are electronic, with no zero-point energy unless they say so. The slab is Mo84, with its lowest 42 atoms held, in a cell of 1.20 nm² by 25 Å, with a dipole correction. Its k-mesh is 2×2 shifted for structures and 3×3 shifted for energies, which are extrapolated from a Gaussian smearing of 0.2 eV. Each energy had a search for lower electronic states. rev-vdW-DF2's also tested for a magnet, and the other methods have spin only where it found one. Wavenumbers are with the slab held still, so by the reduced mass the stretch of a bond to one of its atoms is too low, by up to about half where that atom is much the lighter. Reactants and products are each at their lowest found, and apart, from runs that aren't among those timed here. Free molecules and solids were relaxed in rev-vdW-DF2 too, in cells and meshes of their own, and each method has one cutoff for them and the slab. Atoms count as bonded within 1.22 times the sum of their covalent radii plus 0.1 Å, and hollows of different stacking aren't told apart.", "search": "The learned potential PET-MAD began 18 scans and 40 guesses with the bonds half made, and refined the lowest, which it also tried at 24 other places. Another learned potential climbed from 32 copies of the lowest tops. DFT tried 2 of the lowest paths, and a lower one may exist. Moves between sites and conformers are taken to be faster than the step. One calculator jumped between all these structures, which is the likely cause of any warning on its trajectory's energy.", "known_errors": ["Against 15 barriers of small molecules on Ru, Rh, Ir and NiAl, derived from measurements (three are those of functionals that match molecular beams, one of them RPBE), the mean absolute error was 0.41 eV (46% of the mean size) in rev-vdW-DF2, 0.50 (55%) in r²SCAN+rVV10, 0.35 (39%) in optB88-vdW and 0.16 (18%) in RPBE. On average rev-vdW-DF2 put the 7 from the gas 0.56 eV (77%) too low, the 5 splittings on the surface 0.29 eV (31%) too low and the 3 recombinations 0.28 eV (22%) too high. In rev-vdW-DF2, 29 differences between them of over 0.2 eV (0.87 on average) were 58% off, and 86% had the right sign. So rev-vdW-DF2 missed our pass mark (0.2 eV and 25%, with differences under 50% off and 85% right in sign). RPBE met it. Trends between faces are barely tested. No measured case had a halogen, a precursor or a large ligand, or was on Mo or a silicide.", "A random 162 steps were searched again on PET-MAD alone, about three times as hard and from another seed. In rev-vdW-DF2 its top was over 0.1 eV lower (about 14% of a typical barrier) in 24, and that much higher in 11. Only 10 of the lower ones were converged saddles that lead to the products, and those were at most 0.5 eV lower.", "As a test of the program alone, VASP made r²SCAN+rVV10 single points on the same structures for 1099 steps of smaller fragments without spin. Its barriers differed from our DFT code's by a mean 0.004 eV (0.6% of their mean size), and by at most 0.03."], "outcome": "The top is a saddle that was converged on DFT's forces, with a negative curvature along its mode. DFT relaxations from its two sides gave the structures before and after it. Those could stop at 0.05 eV/Å, so either may be a shelf and no true minimum.", "top_above_the_reactants_eV": {"rev-vdW-DF2": 0.51, "r²SCAN+rVV10": 0.51, "optB88-vdW": 0.54, "RPBE": 0.52, "range": "0.03 eV, 6% of their mean size (0.03 eV without RPBE)"}, "top_above_the_free_molecule_eV": {"rev-vdW-DF2": -2.98, "r²SCAN+rVV10": -3.27, "optB88-vdW": -2.69, "RPBE": -2.07, "range": "1.20 eV, 44% of their mean size (0.58 eV without RPBE)", "signs": "agree"}, "reaction_energy_eV": {"rev-vdW-DF2": -0.32, "r²SCAN+rVV10": -0.39, "optB88-vdW": -0.33, "RPBE": -0.34, "range": "0.07 eV, 20% of their mean size (0.07 eV without RPBE)", "signs": "agree"}, "rates": {"about": "By transition-state theory, at kT/h over the highest in free energy of the top and the two sides, with no tunnelling, diffusion or count of equivalent paths. Where two fragments meet, a constant is per site, and is to be multiplied by both coverages. The adsorbate's atoms vibrate harmonically on a rigid slab, with imaginary modes and those under 50 cm⁻¹ raised to that, which understates the entropy of what is loosely bound.", "°C": [200, 300, 400], "forward": {"rev-vdW-DF2_zero_point_change_to_the_top_eV": -0.12, "rev-vdW-DF2_prefactor_over_the_top_at_300_°C_per_s": "1.0e+13", "log10_rate_constant_per_s": {"rev-vdW-DF2": [8.8, 9.6, 10.2], "r²SCAN+rVV10": [8.8, 9.6, 10.1], "optB88-vdW": [8.4, 9.3, 9.9], "RPBE": [8.7, 9.5, 10.1], "range": [0.4, 0.3, 0.3], "range_without_RPBE": [0.4, 0.3, 0.3]}}, "backward": {"rev-vdW-DF2_zero_point_change_to_the_top_eV": -0.02, "rev-vdW-DF2_prefactor_over_the_top_at_300_°C_per_s": "6.4e+12", "log10_rate_constant_per_s": {"rev-vdW-DF2": [4.1, 5.7, 6.8], "r²SCAN+rVV10": [3.3, 5.0, 6.2], "optB88-vdW": [3.7, 5.3, 6.4], "RPBE": [3.8, 5.4, 6.5], "range": [0.8, 0.7, 0.6], "range_without_RPBE": [0.8, 0.7, 0.6]}}, "from_the_gas": {"about": "Of an ideal gas that is trapped at every collision, and then either leaves or takes this step, on 15 sites a nm².", "collisions_per_site_and_s_at_10_Pa": [16000.0, 14000.0, 13000.0], "log10_chance_per_collision": {"rev-vdW-DF2": [0.0, 0.0, 0.0], "r²SCAN+rVV10": [0.0, 0.0, 0.0], "optB88-vdW": [0.0, 0.0, 0.0], "RPBE": [0.0, 0.0, 0.0], "range": [0.0, 0.0, 0.0], "range_without_RPBE": [0.0, 0.0, 0.0]}}}, "in_rev-vdW-DF2": {"apart": {"C2H2*": "C to 4 Mo (×2)", "CHC*": "C to 4 Mo (×2)", "H*": "H to 2 Mo"}, "along_the_path": {"before": {"eV_against_the_top_on_the_structures_mesh": -0.5, "parting_C3–H4_Å": 1.14, "bonded": "C to 4 Mo (×2)"}, "top": {"eV_against_the_top_on_the_structures_mesh": 0.0, "parting_C3–H4_Å": 1.56, "bonded": "C to 4 Mo (×2); H to 1 Mo (×2)"}, "after": {"eV_against_the_top_on_the_structures_mesh": -0.89, "parting_C3–H4_Å": 2.72, "bonded": "C to 4 Mo (×2); H to 2 Mo"}}, "at_the_top": {"bonds_to_the_slab_Å": {"C1–Mo(s)": [2.25, 2.25, 2.27, 2.37], "H2–Mo(s)": [2.14], "C3–Mo(s)": [2.18, 2.21, 2.21, 2.3], "H4–Mo(s)": [1.8]}, "own_bonds_Å": {"C1–H2": 1.15, "C1–C3": 1.46}, "bader_charge_e": -1.66, "bader_charges_e": {"C1": -0.69, "H2": -0.02, "C3": -0.76, "H4": -0.18}, "work_function_eV": {"clean": 4.27, "with_it": 4.29}, "d_band_centre_of_the_bonded_atoms_when_clean_eV": -0.16, "largest_move_of_a_slab_atom_Å": 0.12, "wavenumbers_cm-1": "989i 316 360 395 452 498 657 732 980 1085 1633 2438", "structure_Å": "C1 0.00 0.00 0.61; H2 0.58 -0.45 1.49; C3 -1.35 -0.55 0.51; H4 -1.00 -1.87 1.26; Mo(s) -0.49 -0.70 -1.49; Mo(s) 1.21 1.37 -0.68; Mo(s) -1.36 1.70 0.04; Mo(s) 1.97 -1.18 0.03; Mo(s) -3.17 -0.13 -0.67; Mo(s) -2.15 -2.55 0.06"}}, "notes": ["No barrier was sought between the gas and its adsorbed state."], "run_times": ["a search for a fragment's poses with the learned potential PET-MAD (88 atoms): 139 s on 16 vCPUs (AMD EPYC).", "a search for a step's saddles with the learned potential PET-MAD (88 atoms): 484 s on 16 vCPUs (AMD EPYC).", "rev-vdW-DF2 search for a saddle and its ends in our DFT code, with the learned potential PET-MAD choosing the steps (88 atoms): 1,367 s on 16 vCPUs (AMD EPYC).", "rev-vdW-DF2 relaxation of a slab in our DFT code (84 atoms): 71 s on 16 vCPUs (Intel Xeon).", "rev-vdW-DF2 single point on a slab in our DFT code, with a search for lower electronic states, 3 runs (84 to 88 atoms): 55 to 929 s each on 16 vCPUs (AMD EPYC, Intel Xeon).", "r²SCAN+rVV10 single point on a slab in our DFT code, with a search for lower electronic states, 2 runs (84 to 88 atoms): 183 to 199 s each on 16 vCPUs (AMD EPYC).", "optB88-vdW single point on a slab in our DFT code, with a search for lower electronic states, 2 runs (84 to 88 atoms): 81 to 96 s each on 16 vCPUs (AMD EPYC, Intel Xeon).", "RPBE single point on a slab in our DFT code, with a search for lower electronic states, 2 runs (84 to 88 atoms): 117 to 168 s each on 16 vCPUs (AMD EPYC, Intel Xeon).", "searches for saddles and their ends with a learned potential, and not DFT (88 atoms): 9 s on one shared H100.", "rev-vdW-DF2 force constants of an adsorbate by finite differences in our DFT code (88 atoms): 522 s on 16 vCPUs (AMD EPYC)."]}